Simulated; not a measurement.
{"material": "amorphous SiO₂/largely crystalline HfO₂ with an oxide layer of 75% Sr and 25% Al", "family": "dipole layers between amorphous silica and largely crystalline hafnia", "design": {"dopant": "Al", "codopant": "Sr", "share": 75}, "added_cations_1e14_per_cm2": {"Al": 1.81, "Sr": 5.44}, "method": "Learned potentials made this structure. NEP89 quenched the two films, and PET-MAD relaxed them, and then, with every mass set to 25 u, melted the middle of the stack at 5000 K, held it at 3200 K for 4.5 ps, cooled it to 1400 K in 9 ps and then to 100 K, and relaxed it. r²SCAN at 500 eV (PAW, Γ point, dipole correction) then relaxed it for up to 12 steps, towards 0.12 eV/Å. Atoms tagged 0 stayed where the potentials put them, and those tagged 2 moved as one body. The undoped stacks' and crystalline oxides' values were calculated beforehand in the DFT code, with the same PAW files. A threshold shift is the vacuum step of a blank, which is the same stack with a layer of HfO₂, less this stack's.", "check_against_measurements": "This method missed its check: for six elements, differences between mean shifts were 0.32 V off, where 0.25 was allowed and predicting no change gives 0.44. That supports a large change's direction, and not its size. The other quantities are unchecked. Measured with Al alone, in other stacks: +40 mV for each 10¹⁴/cm² (Suarez-Segovia et al., IEEE Electron Device Letters), and +0.12 V for 0.56 nm of its oxide (Zheng et al., IEEE Transactions on Electron Devices, 2022). Measured with Sr alone, in other stacks: the most negative of five caps of unknown dose (Kirsch et al., Applied Physics Letters, 2008), whose shifts were 0.25 to 0.6 V in size (Sivasubramani et al., VLSI Symposium 2007).", "limits": "There is no silicon channel, gate metal or fixed charge, and the layer was put at the interface by hand. The potentials have no explicit long-range electrostatics. PET-MAD's energies favour large dipoles more than r²SCAN's do, so it probably exaggerates differences between layers. The slab's free faces can set its gap. The melt's height is fixed by an assumed volume for each oxide, which the added thickness mostly repeats.", "note": "This is one small glass. Its step scatters from glass to glass by 0.6 to 1.2 V, depending on the layer, so only the mean of many is a prediction. A state's shares are as the DFT code divides it among the atoms, and another division would give other shares.", "zero_of_the_shifts": "The blank only adds HfO₂ to HfO₂, which should shift nothing, yet its vacuum step lies 0.26 ± 0.05 V from that of the stack with no layer, for an unknown cause. So the zero of these shifts is unsure by about that much, and those from the blank were mostly more negative than the measured ones.", "threshold_shift_of_all_cells_V": {"mean": -0.864, "standard_error": 0.083, "cells": 128, "mean_from_the_stack_with_no_layer": -0.599}, "r2SCAN": {"vacuum_step_hafnia_less_silica_eV": -1.675, "slab_gap_eV": 3.433, "highest_filled_state_shares": {"O": 0.94, "Si": 0.0, "Hf": 0.02, "Sr": 0.03, "Al": 0.02}, "lowest_empty_state_shares": {"O": 0.39, "Si": 0.0, "Hf": 0.61, "Sr": 0.0, "Al": 0.0}, "threshold_shift_V": 0.253, "largest_force_left_eV_per_angstrom": 0.077, "dopants": {"Al": {"effective_coordination_number": 4.27, "oxygen_bond_angstrom": 1.824, "share_of_its_oxygens_on_Si": 0.11, "share_of_its_oxygens_on_Hf": 0.89}, "Sr": {"effective_coordination_number": 4.88, "oxygen_bond_angstrom": 2.502, "share_of_its_oxygens_on_Si": 0.64, "share_of_its_oxygens_on_Hf": 0.41}}, "Si_O_Si_bridges": 43, "oxygens_on_one_Si": 10, "O_O_bonds": 0}, "structure_from_the_learned_potentials": {"cell_angstrom": [10.5, 10.5, 29.0], "elements": "O O Si O O O O O O Si Si O Si Si Si O O O Si O O O Si O O O Si Si O O Si O O O Si O Si O O Si O O O O O Si O Si O Si Si O O Si Si Si O O O O O Si O O O O Si Si O O O O Hf Hf O Hf O O Hf O Hf O O Hf Hf O Hf O Hf O O O O O O Hf O O O O O Hf O Hf O O Hf Hf O O Hf O O O O O O O O O Hf O O O O Hf O O Hf Hf Hf O O Hf O Hf Hf O O O O O Hf O Sr Sr Sr Al O O O O O O O O Sr Sr Sr O Al", "tags": "10000100011111010100010000011110100100011101110110011100100100010010101011121212111122212122221111112211112121212221212212112212111122222222112211111111111111111", "positions_angstrom": [[5.465, 4.357, 10.245], [2.27, 1.735, 8.421], [4.449, 5.534, 6.223], [8.019, 7.15, 5.231], [8.524, 3.012, 6.455], [1.855, 7.356, 10.429], [5.318, 6.712, 5.482], [0.569, 9.319, 8.671], [6.514, 10.289, 7.721], [3.13, 0.838, 9.53], [2.564, 7.748, 11.835], [5.839, 8.7, 9.805], [0.03, 2.664, 12.596], [3.444, 0.044, 14.888], [6.81, 8.898, 8.538], [10.126, 2.792, 11.018], [5.598, 1.404, 5.858], [8.339, 9.053, 9.181], [6.651, 0.181, 6.123], [6.735, 7.722, 7.428], [9.37, 0.597, 7.874], [3.241, 8.983, 14.871], [8.494, 4.187, 7.568], [1.124, 5.967, 8.346], [9.398, 8.479, 6.922], [2.342, 7.92, 7.2], [1.857, 1.486, 6.833], [9.52, 4.048, 10.184], [4.454, 1.355, 10.176], [2.139, 6.491, 12.867], [6.512, 0.828, 15.062], [7.057, 4.287, 8.268], [3.552, 4.267, 13.313], [2.818, 5.676, 6.129], [5.484, 4.293, 8.613], [6.703, 1.379, 13.596], [4.62, 2.615, 6.356], [8.17, 0.663, 5.686], [8.886, 5.684, 7.152], [5.807, 8.07, 11.307], [1.794, 9.094, 12.409], [6.463, 6.594, 11.154], [1.88, 10.378, 6.601], [4.18, 7.917, 11.779], [10.391, 5.402, 10.454], [1.353, 5.874, 9.954], [4.791, 5.529, 7.818], [2.329, 4.823, 12.49], [6.569, 8.882, 12.455], [1.972, 9.331, 7.834], [1.638, 6.504, 6.88], [8.062, 4.464, 10.711], [9.266, 2.571, 13.526], [6.631, 4.99, 11.312], [9.27, 1.555, 6.551], [6.573, 7.714, 5.809], [2.365, 4.877, 10.82], [0.367, 1.914, 6.274], [4.869, 4.063, 5.623], [3.14, 0.681, 13.374], [4.868, 2.918, 7.957], [9.285, 6.987, 6.269], [3.149, 9.836, 8.826], [6.397, 4.437, 12.766], [9.59, 3.572, 8.596], [6.321, 9.27, 5.336], [1.949, 0.238, 12.312], [9.541, 9.507, 8.178], [2.085, 0.671, 10.804], [3.066, 2.214, 6.036], [0.643, 1.1, 12.8], [0.346, 6.641, 5.878], [4.823, 4.291, 19.657], [8.295, 4.389, 19.648], [0.464, 10.319, 17.697], [3.042, 0.688, 22.232], [6.599, 0.45, 20.058], [8.292, 9.78, 21.753], [4.946, 9.537, 19.644], [6.541, 7.375, 23.767], [9.932, 1.778, 18.393], [0.94, 5.13, 18.042], [10.058, 5.664, 20.183], [6.573, 1.774, 18.297], [10.042, 5.936, 22.243], [3.038, 4.561, 23.717], [8.296, 3.271, 23.34], [4.471, 7.998, 18.526], [4.794, 8.522, 23.337], [9.963, 7.683, 16.636], [1.294, 7.052, 21.951], [4.791, 1.806, 21.946], [4.793, 7.054, 21.949], [3.04, 9.812, 23.7], [9.844, 8.372, 19.6], [8.148, 9.504, 19.652], [10.022, 3.168, 19.887], [10.439, 9.924, 15.1], [7.697, 8.516, 17.79], [10.042, 0.421, 20.083], [10.041, 7.374, 23.766], [3.042, 5.935, 22.243], [2.94, 0.074, 19.807], [1.354, 4.106, 19.669], [6.557, 8.347, 19.975], [8.3, 3.028, 18.035], [6.541, 5.938, 22.24], [3.277, 1.654, 18.384], [10.046, 2.121, 23.76], [4.769, 2.919, 17.897], [8.292, 8.525, 23.338], [3.0, 5.624, 19.961], [8.297, 4.53, 21.76], [1.296, 1.805, 21.941], [1.288, 9.777, 21.753], [8.35, 5.826, 18.2], [6.544, 9.817, 23.709], [1.699, 7.775, 18.769], [4.798, 9.778, 21.754], [10.047, 4.564, 23.718], [1.054, 9.502, 19.565], [3.042, 2.118, 23.767], [6.536, 5.64, 20.079], [6.742, 1.935, 16.209], [4.788, 4.528, 21.761], [4.792, 3.271, 23.342], [6.539, 3.131, 19.8], [6.543, 4.564, 23.711], [10.286, 6.694, 18.39], [6.457, 6.876, 18.186], [9.05, 9.462, 16.586], [2.898, 6.433, 16.558], [8.291, 7.054, 21.949], [10.044, 0.686, 22.234], [6.542, 2.124, 23.763], [1.292, 8.521, 23.338], [6.542, 0.689, 22.235], [3.045, 7.372, 23.769], [10.042, 9.815, 23.708], [8.294, 1.805, 21.947], [1.414, 2.368, 18.309], [3.198, 2.978, 19.923], [1.295, 3.27, 23.339], [1.292, 4.526, 21.758], [4.975, 2.495, 12.174], [5.628, 8.223, 14.653], [4.478, 4.888, 15.787], [3.2, 6.705, 18.283], [10.153, 1.933, 16.342], [4.793, 5.543, 18.151], [1.008, 3.933, 12.937], [6.25, 6.573, 16.235], [5.011, 0.228, 15.236], [2.554, 0.875, 16.024], [4.951, 0.387, 18.142], [7.538, 10.009, 15.262], [1.413, 7.57, 15.145], [8.491, 3.511, 15.477], [8.604, 0.073, 12.964], [8.322, 0.402, 18.062], [0.781, 0.644, 16.054]]}, "structure_after_r2SCAN": {"cell_angstrom": [10.5, 10.5, 29.0], "elements": "O O Si O O O O O O Si Si O Si Si Si O O O Si O O O Si O O O Si Si O O Si O O O Si O Si O O Si O O O O O Si O Si O Si Si O O Si Si Si O O O O O Si O O O O Si Si O O O O Hf Hf O Hf O O Hf O Hf O O Hf Hf O Hf O Hf O O O O O O Hf O O O O O Hf O Hf O O Hf Hf O O Hf O O O O O O O O O Hf O O O O Hf O O Hf Hf Hf O O Hf O Hf Hf O O O O O Hf O Sr Sr Sr Al O O O O O O O O Sr Sr Sr O Al", "tags": "10000100011111010100010000011110100100011101110110011100100100010010101011121212111122212122221111112211112121212221212212112212111122222222112211111111111111111", "positions_angstrom": [[5.428, 4.324, 10.243], [2.27, 1.735, 8.421], [4.449, 5.534, 6.223], [8.019, 7.15, 5.231], [8.524, 3.012, 6.455], [1.839, 7.31, 10.357], [5.318, 6.712, 5.482], [0.569, 9.319, 8.671], [6.514, 10.289, 7.721], [3.134, 0.834, 9.508], [2.45, 7.714, 11.79], [5.812, 8.621, 9.774], [-0.144, 2.605, 12.512], [2.949, -0.141, 14.832], [6.81, 8.898, 8.538], [10.111, 2.799, 10.925], [5.598, 1.404, 5.858], [8.333, 9.059, 9.182], [6.651, 0.181, 6.123], [6.735, 7.722, 7.428], [9.37, 0.597, 7.874], [2.699, 8.807, 14.774], [8.494, 4.187, 7.568], [1.124, 5.967, 8.346], [9.398, 8.479, 6.922], [2.342, 7.92, 7.2], [1.857, 1.486, 6.833], [9.472, 4.067, 10.167], [4.497, 1.298, 10.098], [1.977, 6.44, 12.783], [5.997, 0.653, 14.904], [7.057, 4.287, 8.268], [3.393, 4.214, 13.207], [2.818, 5.676, 6.129], [5.484, 4.293, 8.613], [6.338, 1.338, 13.514], [4.62, 2.615, 6.356], [8.17, 0.663, 5.686], [8.886, 5.684, 7.152], [5.707, 8.016, 11.282], [1.627, 9.065, 12.229], [6.353, 6.526, 11.232], [1.88, 10.378, 6.601], [4.073, 7.873, 11.782], [10.295, 5.455, 10.43], [1.282, 5.849, 9.932], [4.791, 5.529, 7.818], [2.143, 4.768, 12.429], [6.417, 8.85, 12.432], [1.972, 9.331, 7.834], [1.638, 6.504, 6.88], [8.017, 4.451, 10.725], [9.015, 2.518, 13.315], [6.578, 4.923, 11.332], [9.27, 1.555, 6.551], [6.573, 7.714, 5.809], [2.231, 4.787, 10.771], [0.367, 1.914, 6.274], [4.869, 4.063, 5.623], [2.826, 0.617, 13.365], [4.868, 2.918, 7.957], [9.285, 6.987, 6.269], [3.149, 9.836, 8.826], [6.367, 4.306, 12.774], [9.59, 3.572, 8.596], [6.321, 9.27, 5.336], [1.742, 0.204, 12.211], [9.541, 9.507, 8.178], [2.083, 0.765, 10.785], [3.066, 2.214, 6.036], [0.399, 1.015, 12.67], [0.346, 6.641, 5.878], [4.048, 4.043, 19.396], [7.536, 4.15, 19.382], [-0.247, 10.073, 17.445], [2.248, 0.41, 21.957], [5.824, 0.201, 19.794], [7.498, 9.502, 21.478], [4.155, 9.303, 19.365], [5.747, 7.097, 23.491], [9.155, 1.558, 18.117], [0.12, 4.839, 17.761], [9.28, 5.416, 19.908], [5.818, 1.558, 18.063], [9.248, 5.658, 21.968], [2.244, 4.284, 23.442], [7.502, 2.993, 23.064], [3.657, 7.798, 18.252], [4.0, 8.245, 23.062], [9.262, 7.41, 16.328], [0.5, 6.774, 21.676], [3.997, 1.529, 21.671], [3.999, 6.776, 21.673], [2.246, 9.534, 23.425], [9.062, 8.137, 19.282], [7.372, 9.273, 19.369], [9.257, 2.91, 19.65], [9.878, 9.69, 14.854], [6.972, 8.292, 17.486], [9.262, 0.163, 19.813], [9.247, 7.096, 23.491], [2.248, 5.657, 21.968], [2.162, -0.171, 19.553], [0.569, 3.844, 19.394], [5.778, 8.105, 19.664], [7.545, 2.809, 17.809], [5.747, 5.66, 21.965], [2.514, 1.416, 18.13], [9.252, 1.844, 23.485], [4.0, 2.703, 17.644], [7.498, 8.248, 23.063], [2.201, 5.38, 19.692], [7.503, 4.252, 21.485], [0.502, 1.528, 21.666], [0.494, 9.5, 21.478], [7.58, 5.607, 17.95], [5.75, 9.54, 23.434], [0.916, 7.521, 18.522], [4.004, 9.501, 21.479], [9.253, 4.286, 23.442], [0.28, 9.246, 19.317], [2.248, 1.84, 23.491], [5.773, 5.396, 19.823], [6.053, 1.797, 16.023], [3.994, 4.25, 21.486], [3.998, 2.993, 23.066], [5.762, 2.894, 19.563], [5.749, 4.287, 23.436], [9.522, 6.437, 18.1], [5.73, 6.648, 17.953], [8.442, 9.226, 16.38], [2.115, 6.151, 16.356], [7.497, 6.777, 21.674], [9.25, 0.409, 21.958], [5.748, 1.847, 23.487], [0.498, 8.244, 23.063], [5.748, 0.411, 21.96], [2.251, 7.094, 23.494], [9.248, 9.538, 23.433], [7.5, 1.528, 21.672], [0.647, 2.117, 18.039], [2.42, 2.74, 19.664], [0.501, 2.993, 23.064], [0.498, 4.249, 21.483], [4.747, 2.483, 12.07], [5.135, 8.034, 14.478], [3.758, 4.63, 15.672], [2.429, 6.474, 18.055], [9.389, 1.631, 16.071], [4.041, 5.354, 17.95], [0.848, 3.862, 12.926], [5.523, 6.309, 16.009], [4.537, -0.025, 15.102], [1.945, 0.665, 15.907], [4.191, 0.169, 17.889], [7.02, 9.866, 15.069], [0.809, 7.407, 14.936], [7.648, 3.39, 14.935], [8.305, 0.012, 12.904], [7.573, 0.172, 17.811], [0.135, 0.442, 15.837]]}, "run_times": ["melt and quench of 2 cells with the learned potential PET-MAD, 64 runs (161 atoms): 2,512 to 5,317 s each on 4 vCPUs (AMD EPYC, Intel Xeon).", "r²SCAN relaxation, 128 runs (161 atoms): 124 to 1,238 s each on 16 vCPUs (AMD EPYC, Intel Xeon).", "HSE06 single point, 4 runs (161 atoms): 548 to 778 s each on 16 vCPUs (AMD EPYC, Intel Xeon)."]}